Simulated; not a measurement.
{"formula": "AuGeSb", "space_group": "C2", "property": "band gap", "method": {"name": "HSE06, without phonons or spin–orbit coupling, but for the values that name the coupling", "program": "dft", "known_error": "In our tests HSE06 closed several narrow gaps, of up to 0.3 eV, and an optical one of 0.75 eV. A zero can also be false where the real crystal has a lower symmetry."}, "notes": ["The change that spin–orbit coupling makes to the gap is from HSE06 made self-consistent with it.", "A gap that the coupling opens usually lies between inverted bands."], "caution": "The crystal's structure or ground state is in some doubt; see the notes after the results.", "structure": {"cell": {"a": 7.519, "b": 6.579, "c": 6.629, "beta": 117.12}, "sites": [["Au", "4c", 0.2473, 0, 0.2657], ["Ge", "4c", 0.1841, 0.8504, 0.5726], ["Sb", "4c", 0.2107, 0.6232, 0.0974]], "relaxed_in": "r²SCAN+rVV10", "starting_structure": "a guess, made by putting other elements into another crystal's structure, and relaxing or resizing it with learned potentials"}, "values": {"band_gap_eV": 0.0, "band_gap_with_spin_orbit_eV": 0.07}, "ground_state": {"method": "r²SCAN+rVV10", "program": "dft", "energy_above_hull_meV_per_atom": 7, "band_gap_eV": 0.0, "band_gap_with_spin_orbit_eV": 0.0, "magnetic_order": "none"}, "notes_on_the_results": {"notes": ["The bands touch, cross or nearly do, so any gap is under 0.05 eV.", "The band edges aren't followed once the gap has closed, so how far the bands overlap or have crossed is unknown.", "The remaining notes are on the crystal's structure and ground state.", "The ground state's bands, in r²SCAN+rVV10, touch or overlap only slightly, and that functional can close a real gap."]}, "run_times": {"this_property": ["HSE06 single point with band energies (6 atoms, 100 k-points, bands at 10 k-points): 30 s on 16 vCPUs (AMD EPYC).", "HSE06+SOC single point with band energies, 6 runs (6 atoms, 100 k-points): from 3.6 min (bands at 3 k-points) to 4.9 min (bands at 15 k-points) on 16 vCPUs (AMD EPYC), summing to 26 min.", "Together these used 7.0 vCPU-hours."]}}